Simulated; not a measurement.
{"formula": "Y4Sb2PSe", "space_group": "P2/m", "property": "plasma frequency and Fermi velocity", "method": {"name": "r²SCAN+rVV10", "program": "The DFT code and BoltzTraP2 26.3.1", "known_error": "In our tests on 28 metals, its plasma frequencies missed the measured ones by 13% in the median and were mostly too high, most of all in the magnets Fe and FeSn, at 1.7 and 2.6 times the measured."}, "notes": ["BoltzTraP2 interpolated the bands from 732 irreducible k-points. The sums over the Fermi surface are at 300 K, without spin–orbit coupling. The plasma frequency is Drude's, unscreened. All electrons are taken to have one mean free path λ, which isn't calculated. Correlations that make electrons heavier are left out."], "values": {"plasma_frequency_eV": 3.66, "rms_fermi_velocity_1e5_m_per_s": 7.56, "resistivity_times_mean_free_path_1e-16_ohm_m2": 27.9, "lowest_plasma_frequency_eV": 3.6, "highest_plasma_frequency_eV": 3.72, "resistivity_times_mean_free_path_along_best_axis_1e-16_ohm_m2": 27.4, "resistivity_times_mean_free_path_along_worst_axis_1e-16_ohm_m2": 28.8}, "structure": {"cell": {"a": 7.274, "b": 4.195, "c": 7.289, "beta": 109.33}, "sites": [["Y", "2m", 0.2362, 0, 0.7311], ["Y", "2n", 0.2456, 0.5, 0.2637], ["Sb", "1a", 0, 0, 0], ["Sb", "1e", 0.5, 0.5, 0], ["P", "1f", 0, 0.5, 0.5], ["Se", "1g", 0.5, 0, 0.5]], "relaxed_in": "r²SCAN+rVV10", "starting_structure": "a calculated one from the Alexandria database"}, "ground_state": {"method": "r²SCAN+rVV10", "program": "dft", "energy_above_hull_meV_per_atom": 43, "magnetic_order": "none"}, "notes_on_the_results": {"notes": ["The plasma frequency is 3.72 eV along b, 3.67 at 6° from the normal to the bc plane and 3.60 at 6° from c, with a root mean square of 3.66. On their own k-mesh, these sums have 0.24 states per eV and atom at the Fermi level.", "The resistivity times λ is 28.8 × 10⁻¹⁶ Ω m² at 10° from c and 27.4 across that direction, with a harmonic mean of 27.9."]}, "run_times": {"this_property": ["r²SCAN+rVV10 single point with band energies, 5 runs (8 atoms, 240 k-points): from 6 s (bands at 104 k-points) to 27 s (bands at 275 k-points) on 16 vCPUs (AMD EPYC), summing to 79 s.", "BoltzTraP2, band interpolation and Boltzmann transport, 3 runs (8 atoms, 3 bands): from 5 s (104 irreducible k-points) to 5 s (732 irreducible k-points) on 4 vCPUs (AMD EPYC), summing to 15 s.", "Together these used 22 vCPU-minutes."]}}